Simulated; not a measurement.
{"formula": "Sc6Ag5", "space_group": "Immm", "property": "optical response and colour of a metal", "method": {"name": "r²SCAN", "program": "dft", "known_error": "In our tests on 21 metals, its reflectance near 633 nm missed the measured one by 4 percentage points in the median, but by 19 to 28 in copper, TiN and AuAl₂, and in an earlier test by 38 in VN."}, "notes": ["The spectrum is that of independent particles, without local fields or spin–orbit coupling. The free electrons' damping isn't calculated, but taken as 0.1 eV. The transitions between bands are smeared by 0.1 eV, and their lifetimes, which would smooth peaks and dips, are left out.", "A reflectance is a flat surface's at normal incidence, and the colour is that of its mirror reflection in daylight. They and ε are means over polarisations. The film is free-standing and has that mean ε, and the sunlight is AM1.5G. The sphere is far smaller than the wavelength, and a value for a range is a mean over photon energy. The dip is the lowest clear local minimum from 390 to 750 nm, and its place is only rough.", "r²SCAN puts the filled d bands of Ag too high, so any transitions from them begin too low, in a true metal by some tenths of an eV.", "The lowest plasmon is taken as the first energy at which ε₁ rises through zero with an ε₂ under 2, or under 5 if that zero is sharp. The strongest peak of energy loss can lie far higher. Over 8 eV ε₁ often grazes zero, so the plasmon can be many eV wide, and another zero could have counted. Its energy hasn't been tested against measurement."], "structure": {"cell": {"a": 4.749, "b": 6.838, "c": 14.247}, "sites": [["Sc", "4g", 0, 0.2576, 0], ["Sc", "8l", 0, 0.2442, 0.3397], ["Ag", "2b", 0, 0.5, 0.5], ["Ag", "4i", 0, 0, 0.1716], ["Ag", "4j", 0.5, 0, 0.324]], "relaxed_in": "r²SCAN", "starting_structure": "a calculated one from the Alexandria database"}, "values": {"unscreened_plasma_energy_of_free_electrons_eV": 2.99, "least_unscreened_plasma_energy_over_polarisations_eV": 2.17, "polarisation_of_plasmon_and_onset": "along b", "lowest_plasmon_eV": 11.32, "interband_onset_eV": null, "reflectance_percent": {"450 nm": 41, "550 nm": 37, "633 nm": 48, "650 nm": 50}, "permittivity_at_633_nm": {"ε1": -2.9, "ε2": 8.1}, "dip_in_reflectance": {"wavelength_nm": 530, "reflectance_percent": 36}, "interband_ε2": {"0.5 eV": 117, "0.75 eV": 46, "1 eV": 23, "1.25 eV": 13, "1.5 eV": 10, "2 eV": 7.8, "3 eV": 8.6, "5 eV": 5.7}, "plasmonic_quality_−ε1/ε2_at_633_nm": 0.35, "colour_CIELAB": {"L*": 69, "a*": 8, "b*": -1, "C*": 8}, "sunlight_absorbed_by_an_opaque_piece_percent": 42, "daylight_through_a_10_nm_film_percent": 47, "width_of_hyperbolic_range_eV": 0.0, "absorption_of_a_small_sphere_in_water_um2_per_um3": {"400 to 700 nm": 27, "700 to 1350 nm": 8.8}, "mean_interband_ε2_from_800_to_2500_nm": 34}, "ground_state": {"method": "r²SCAN", "program": "dft", "energy_above_hull_meV_per_atom": 85, "magnetic_order": "none"}, "notes_on_the_results": {"notes": ["The free electrons' plasma energy is 2.99 eV (2.7 along a, 3.9 along b and 2.2 along c). The plasmon is given for light polarised along b, where the crystal conducts best. That polarisation's ε₁ first rises through zero at 2.20 eV, but with an ε₂ of 7.1 that is too damped to count as a plasmon. The lowest zero that is sharp, or has little loss, is the plasmon at 11.32 eV.", "Up to 8 eV, the mean ε₂ of the transitions between bands has local peaks of 9.5 at 2.7 eV and 9.7 at 6.6 eV. For light polarised along b, the ε₂ of the transitions between bands is already over 1 at 0.3 eV, the lowest energy that is looked at, so no onset is given. A clear window, in which it stays under 1 just above the plasmon, is looked for only where the plasmon lies under 5 eV.", "At 633 nm, depending on the polarisation, it reflects 50% along a, 47% along b and 46% along c, a contrast of 5 points by the unrounded values.", "Between 0.5 and 5 eV, a small sphere of it in water absorbs with its most prominent peak at 3.80 eV, where its cross-section for each volume is 67 μm² per μm³ and ε is −1.3 + 4.9i for the polarisation that absorbs most. The sphere's plasmon needs ε₁ near −3.5 and a small ε₂.", "From 2.69 eV to 2.88 eV, ε₁ is negative for one polarisation and positive for another, and that is the widest of several such stretches. But to count as hyperbolic it has to be larger in size than ε₂ in both, and no such range is 0.05 eV wide. Within that stretch it comes nearest at 2.79 eV, where ε is −0.27 + 9.0i along a, 0.01 + 9.1i along b and 0.29 + 9.5i along c."]}, "run_times": {"this_property": ["r²SCAN single point with independent-particle optics (11 atoms, 243 k-points, 178 bands, k·p interpolation between the k-points): 4.3 min on 4 vCPUs (Intel Xeon)."]}}